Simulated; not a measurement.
{"formula": "RbBr", "space_group": "Fm-3m", "property": "an insulator's onset of absorption, refractive index and limiting solar efficiency", "method": {"name": "an absorption spectrum, starting from the crystal as relaxed in r²SCAN+rVV10", "program": "dft", "settings": {"gap": "own", "wavelength": 589, "thickness": 500}, "run_in": "r²SCAN+rVV10", "by_quantity": ["optical gap: r²SCAN+rVV10 with independent particles and r²SCAN+rVV10's gap, where absorption reaches 1 per μm", "birefringence: r²SCAN+rVV10 with independent particles and r²SCAN+rVV10's gap, at 589 nm; in size", "birefringence: r²SCAN+rVV10 with independent particles and r²SCAN+rVV10's gap, at long wavelengths; in size", "electronic permittivity: r²SCAN+rVV10 with independent particles and r²SCAN+rVV10's gap", "refractive index: r²SCAN+rVV10 with independent particles and r²SCAN+rVV10's gap, at 589 nm", "refractive index: r²SCAN+rVV10 with independent particles and r²SCAN+rVV10's gap, at long wavelengths"], "in_general": "Direct transitions are summed as independent particles, usually on r²SCAN's bands, and all are moved by one shift, to the chosen method's least direct gap. Excitons, local fields, phonons and spin–orbit coupling are left out. Abbe numbers are typically a quarter too high, and absorption near the edge is often only half the measured. The DFT code gives the shifted dielectric function and the gap's transitions, from few k-points, since it interpolates by k·p theory. Our own scripts work out the absorption, indices, Kane energy and a film's limiting efficiency under NREL's ASTM G173 spectrum."}, "structure": {"cell": {"a": 6.847}, "sites": [["Rb", "4a", 0, 0, 0], ["Br", "4b", 0.5, 0.5, 0.5]], "relaxed_in": "r²SCAN+rVV10", "starting_structure": "a measured one from the Crystallography Open Database"}, "values": {"photon_energy_at_which_absorption_reaches_1_per_μm_in_eV": 4.88, "height_of_the_onset_of_absorption_above_the_band_gap_in_eV": 0.01, "Kane_energy_of_the_transition_across_the_least_direct_gap_in_eV": 6.99, "spread_of_the_onset_of_absorption_between_polarisations_in_eV": 0, "absorption_coefficient_at_589_nm_in_per_μm": 0, "limiting_solar_efficiency_of_a_film_500_nm_thick_in_%": 0, "refractive_index_at_589_nm": 1.66, "refractive_index_at_589_nm_if_that_lies_below_the_direct_gap": 1.66, "long-wave_refractive_index_by_independent_particles": 1.63, "electronic_permittivity_by_independent_particles": 2.66, "birefringence_at_589_nm": 0, "birefringence_at_589_nm_if_that_lies_below_the_direct_gap": 0, "long-wave_birefringence_by_independent_particles": 0, "Abbe_number": 31.7}, "notes_on_the_results": {"notes": ["Optical spectrum by independent particles, in the DFT code with r²SCAN+rVV10, without excitons, local fields, phonons or spin–orbit coupling. The least direct gap is the same as in r²SCAN+rVV10, 4.86 eV. That is also its band gap.", "The transition across r²SCAN+rVV10's least direct gap, at Γ, is allowed: its Kane energy 2|p|²/m is 6.99 eV, as a mean over polarisations. That is summed over the 3 transitions within about 0.03 eV of the lowest.", "Averaged over polarisations, absorption reaches 1 per μm (10⁴ cm⁻¹) at 4.88 eV, which is 0.01 eV above the band gap of 4.86 eV, and 10 per μm at 5.82 eV. At 589 nm (2.10 eV) there is none.", "Up to 12 eV, the mean ε₂ has peaks of 4.5 at 7.6 eV and 4.4 at 9.9 eV.", "With the ions held, the mean permittivity is 2.66 in the static limit, for a long-wave index of 1.63. At 589 nm the refractive index is 1.66. The index rises by 0.0209 from 656 to 486 nm, for an Abbe number of 31.7.", "So wide a gap takes little sunlight: a film 500 nm thick would have a limiting efficiency of 0.0%."]}, "run_times": {"this_calculation": ["r²SCAN+rVV10 single point with independent-particle optics, 2 runs (2 atoms, 6×6×6 k-mesh): 6 s (15 empty bands) and 8 s (1 k-point for the optics, 8 empty bands) on 4 vCPUs (Intel Xeon)."]}}